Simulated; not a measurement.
{"formula": "BaNiO3", "space_group": "P6_3/mmc", "property": "point defect", "of": {"defect": "Ba on Ni's site"}, "method": {"name": "HSE06 supercell at one k-point, with the atoms held where r²SCAN left them after a search in PBEsol, and corrected for its size", "program": "VASP 6.6.1, with our DFT code for the band gap and the permittivities, and pydefect 0.10.1 for the correction", "known_error": "This sort of defect wasn't checked systematically, but donors' levels deeper than 0.1 eV were 0.3 eV from measured ones on average, and anion vacancies' 0.5 eV."}, "notes": ["Charges from +2 to −2 were calculated, in a supercell of 60 atoms whose images lie 9.6 Å apart. There, at one mean-value k-point, away from Γ, VASP relaxed 20 defect structures with PBEsol, and then, with r²SCAN, the best at each charge that the defect held. A relaxation stops, often at its first step in the second functional, once it is predicted to gain under 4 meV more in the first or 8 meV in the second, and that gain is counted. One that runs out of steps may have up to 50 meV left. The size correction (after Kumagai and Oba) uses a static permittivity of 12 to 103 by axis.", "In such a compound of Ni, HSE06's gap may be too wide as well as too narrow, and the levels' depths err with it.", "The remaining notes are on the crystal's structure and ground state.", "The gap in r²SCAN is typically 20 to 30% too narrow, by our tests."], "caution": "Some of these results are doubtful; see the notes after them.", "values": {"host_band_gap_eV": 3.25, "stable_charges": null, "transition_levels": [{"charges": "+2/+1", "above_valence_band_eV": null, "below_conduction_band_eV": null}, {"charges": "+1/-1", "above_valence_band_eV": null, "below_conduction_band_eV": null}]}, "structure": {"cell": {"a": 5.65, "c": 4.779}, "sites": [["Ba", "2c", "1/3", "2/3", 0.25], ["Ni", "2a", 0, 0, 0], ["O", "6h", 0.8533, 0.7066, 0.25]], "relaxed_in": "r²SCAN", "starting_structure": "a calculated one from the Materials Project"}, "ground_state": {"method": "r²SCAN", "program": "our DFT code", "energy_above_hull_meV_per_atom": 0, "magnetic_order": "none"}, "notes_on_the_results": {"notes": ["VASP then ran HSE06 on five of the defect's structures and on the perfect cell, with the atoms held. Those are the states that were stable in r²SCAN or might become so, and the hybrid hasn't tested any other charge. The valence-band top is the perfect cell's highest level, moved by r²SCAN's step from its k-point to the true top, and the gap of 3.3 eV is HSE06's by our DFT code.", "In a hybrid, at least one of this crystal's defects came out stable throughout the gap with its spin spread over many atoms. So the host's own atoms probably take moments in any cell that has spin, which then lies far too low beside those that were run without it. No charge or level here is settled.", "At a charge of 0 it was run only without spin, between two states that have spin. So a lower state there may have been missed, and the level that skips it isn't settled.", "As the Fermi level rises through the gap, the defect's charge seems to go from +2 to +1, then −1. (+2/+1) isn't settled, and came out 0.86 eV above the valence-band top and 2.39 eV below the conduction-band bottom. (+1/−1) isn't settled, and came out 1.41 eV above the valence-band top and 1.84 eV below the conduction-band bottom. It takes more than one electron at once, but there the charge 0 lies 0.01 eV higher, so near that a negative U isn't shown.", "Counting from the valence-band top, the study from r²SCAN's energies, in the same gap, has (+2/+1) at 0.70 eV; (+1/0) at 1.69 eV; (0/−1) at 1.99 eV; (−1/−2) at 2.80 eV.", "At a charge of −1, with one unpaired electron and 70% of the atoms' spin on one Ni, it has 5 O at 2.37 to 2.76 Å and 1 Ni at 2.61 Å, where Ni had 6 O at 1.87 Å and 1 Ni at 2.39 Å (of which 1 O is now 3.08 Å away), and lies 1.4 Å off the site, and one O atom has moved 2.9 Å off its site, and two O have formed a bond of 1.43 Å. At a charge of +1, with one unpaired electron and 51% of the atoms' spin on one O, it has 6 O at 2.41 to 2.92 Å and 1 Ni at 2.72 Å, where Ni had 6 O at 1.87 Å and 1 Ni at 2.39 Å (of which 1 O is now 3.36 Å away), and lies 1.7 Å off the site, and one O atom has moved 2.8 Å off its site, and two O have formed a bond of 1.39 Å. At a charge of +2, it has 6 O at 2.48 to 2.78 Å and 1 Ni at 2.94 Å, where Ni had 6 O at 1.87 Å and 1 Ni at 2.39 Å (of which 2 O are now 3.24 to 3.75 Å away), and lies 2.0 Å off the site, and one O atom has moved 2.0 Å away from the defect's site, and two O have formed a bond of 1.42 Å.", "At a charge of −1, HSE06 leaves a force of 1.0 eV/Å, net of any in the perfect cell, on an atom, so that state might gain up to some tenths of an eV by relaxing.", "At a charge of +2 it has moved so far that it is really an interstitial beside a vacancy. This Ba has no valence electron left to give once the defect's charge is −2, so at +2 the further holes are on the host's atoms. Only the nearest neighbours are listed, so longer bonds may be left out. The host's Ni may turn high-spin beside a defect, which wasn't sought, so lower states may have been missed.", "In r²SCAN another spin lay about as low at a charge of +1 and 0. The hybrid wasn't run with that spin, so such a charge may be more stable than it seems here.", "The remaining notes are on the crystal's structure and ground state.", "The crystal's relaxation began in space group P6_3mc with 10 atoms in the primitive cell, and ended within 0.03 Å of the higher symmetry of space group P6_3/mmc."]}, "run_times": {"this_property": ["Our DFT code, r²SCAN single point (10 atoms, 80 k-points): 7 s on 4 vCPUs (AMD EPYC).", "Our DFT code, HSE06 single point with band energies (10 atoms, 80 k-points, bands at 2 k-points): 26 s on 16 vCPUs (AMD EPYC).", "Our DFT code, r²SCAN single point with band energies (10 atoms, 150 k-points, bands at 4 k-points): 11 s on 4 vCPUs (AMD EPYC).", "Our DFT code, r²SCAN DFPT Γ-point phonons, permittivity and Born charges with their ground state (10 atoms, 150 k-points, further k-points of its own for the field's response): 18 s on 16 vCPUs (AMD EPYC).", "Our DFT code, r²SCAN DFPT Γ-point phonons with their ground state (10 atoms, 576 k-points): 32 s on 16 vCPUs (AMD EPYC).", "pydefect, finite-size charge corrections, 24 runs: 2 to 3 s each on 4 vCPUs, summing to 52 s.", "Its runs, timed or not, include those on the perfect crystal, and the semilocal search for the defect's structures."]}}